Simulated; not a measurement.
{"subject": "Segregation of Ru to the coincidence interface of Mo(110) with β-Si3N4(0001)", "series": ["Guests at the coincidence interface of Mo(110) with β-Si3N4(0001), in which the guest changes", "Ru at the interfaces of Mo (bcc), in which the other material or the faces that meet changes"], "method": "Plane-wave PAW r²SCAN, at a cutoff of 510 eV, with no spin–orbit coupling, zero-point energy or entropy. The periodic cell has 202 sites and one guest for every 1.05 nm² of the interface, 7.7 Å from its images. Its size is fixed, and its second interface, whose atoms are held, is 13.0 Å away across the Mo. The learned potential PET-MAD proposed forms at the interface from 45 starts. r²SCAN relaxed 8 of those forms, mostly the likeliest to be lowest. The perfect crystal, in a cell of 128 sites, was searched likewise. The starts had the guest both on sites and in holes, and an atom that it replaces goes to the perfect crystal. A guest beside a vacancy wasn't tried, and a large one may lie lower there. Nor was it tried on the sites of the Si3N4 or inside that, where it may lie lower. Relaxations ran to 0.015 eV/Å, looser than the program's default, on 3 k-points with a Gaussian smearing of 0.25 eV. Each energy is a single point on 24 k-points, at a smearing of 0.15 eV, with a search for lower electronic states, extrapolated to no smearing. In those the program solves a few k-points and interpolates to the rest, which isn't its default, and the search's trials take a coarser mesh. The other cells' meshes are about as dense. The other methods are such single points on r²SCAN's lowest structures, scaled to their own volume of Mo: PBEsol (480 eV, lengths × 0.9932) and RPBE (480 eV, lengths × 1.008). Neighbours are an element's atoms up to 1.25 times as far as its nearest. A segregation energy is a form's energy less that of the guest's lowest form in the perfect crystal, so a negative one means that the interface binds it. Whether the guest would dissolve or precipitate isn't tested.", "known_errors": "In our tests on 6 cases at interfaces, twice the area moved the lowest segregation energy by 0.04 eV on average (8% of the mean size, and at most 0.11 eV), and the change in the work of separation by 0.07 eV on average (8% of the mean size, and at most 0.18 eV). Harder searches on other potentials found a form over 0.05 eV lower, in the bulk or at the interface, in none of 20 random cases, and on the faces in 4 of 20. None of those tests had a compound wire or SiO2. ", "lab_check": "Too few measurements could be compared to pass or fail our segregation energies at interfaces. Against the only one, a loosely measured enthalpy at Al's interface with Al₂O₃, r²SCAN bound the guest too weakly, by 57% of the measured size.", "clean_interface": {"method": "r²SCAN", "surface_cells_of_wire_and_partner": [15, 2], "angle_between_their_shortest_lattice_vectors_deg": 19.5, "wire_strain_percent": 0, "partner_principal_strains_percent": [3.6, 1.5], "wire_thickness_A": 13.0, "partner_thickness_A": 12.1, "wire_atoms_in_a_full_layer": 15, "wire_atoms_added_at_the_interface": 0, "wires_outer_layers": [{"atoms": 15, "spacing_from_the_partners_first_layer_A": 1.93}], "pairs_across_the_interface": {"Mo-N": {"shortest_A": 2.11, "within_2.7_A": {"pairs_per_nm2": 15.2, "mean_A": 2.3}}, "Mo-Si": {"shortest_A": 2.39, "within_3.18_A": {"pairs_per_nm2": 18.0, "mean_A": 2.68}}}, "work_of_separation_J_m2": 3.3, "parted_face": "The faces keep the interface's own arrangement or number of atoms, so they aren't both perfect.", "work_of_adhesion_against_a_perfect_face_J_m2": 3.16, "work_of_parting_one_layer_within_the_wire_J_m2": 5.85, "found_by": "learned potentials' searches over translations and the number of the wire's atoms, with the lowest forms relaxed in r²SCAN. The orientation and termination were chosen, and the interface was kept sharp."}, "in_the_perfect_crystal": [{"form": "in place of Mo", "r²SCAN": {"site_without_the_guest": {"neighbours": "14 Mo at a mean 2.91 Å", "Voronoi_volume_A3": 15.6}, "guest_to_neighbours_A": {"Mo": [2.74, 2.74, 2.74, 2.74, 2.74, 2.74, 2.74, 2.74, 3.12, 3.12, 3.12, 3.12, 3.12, 3.12]}, "guest_Voronoi_volume_A3": 15.7, "largest_move_of_the_host_A": 0.03, "guest_Bader_charge_e": -0.86, "guest_Hirshfeld_moment_muB": 0.0}, "PBEsol": {"guest_Hirshfeld_moment_muB": 0.0}, "RPBE": {"guest_Hirshfeld_moment_muB": 0.0}}], "at_the_interface": [{"form": "in place of Mo, 1.2 Å from the plane", "such_places_per_nm2": 0.95, "r²SCAN": {"site_without_the_guest": {"neighbours": "1 Si at a mean 2.48 Å, 9 Mo at a mean 2.79 Å and 5 N at a mean 3.40 Å", "Voronoi_volume_A3": 15.3}, "guest_to_neighbours_A": {"Si": [2.36], "Mo": [2.5, 2.65, 2.67, 2.74, 2.77, 2.82, 2.92, 3.01, 3.06, 3.11], "N": [3.23, 3.25, 3.36, 3.48, 3.62]}, "guest_Voronoi_volume_A3": 15.2, "largest_move_of_the_host_A": 0.09, "guest_Bader_charge_e": -0.99, "guest_Hirshfeld_moment_muB": 0.0, "segregation_energy_eV": -1.38}, "PBEsol": {"guest_Hirshfeld_moment_muB": 0.0}, "RPBE": {"guest_Hirshfeld_moment_muB": 0.0}}, {"form": "in place of Mo, 1.1 Å from the plane", "such_places_per_nm2": 0.95, "r²SCAN": {"site_without_the_guest": {"neighbours": "1 Si at a mean 2.39 Å, 1 N at a mean 2.48 Å and 10 Mo at a mean 2.86 Å", "Voronoi_volume_A3": 15.3}, "guest_to_neighbours_A": {"Si": [2.35], "Mo": [2.53, 2.65, 2.65, 2.7, 2.78, 2.83, 2.92, 2.98, 3.0], "N": [2.91, 3.58]}, "guest_Voronoi_volume_A3": 15.2, "largest_move_of_the_host_A": 0.3, "guest_Bader_charge_e": -0.94, "guest_Hirshfeld_moment_muB": 0.0, "segregation_energy_eV": -0.95}}, {"form": "in place of Mo, 1.1 Å from the plane", "such_places_per_nm2": 0.95, "r²SCAN": {"site_without_the_guest": {"neighbours": "1 N at a mean 2.26 Å, 10 Mo at a mean 2.86 Å and 3 Si at a mean 2.80 Å", "Voronoi_volume_A3": 14.6}, "guest_to_neighbours_A": {"N": [2.24], "Mo": [2.58, 2.61, 2.74, 2.77, 2.88, 2.92, 2.96, 3.01, 3.05, 3.11], "Si": [2.75, 2.75, 2.88]}, "guest_Voronoi_volume_A3": 14.6, "largest_move_of_the_host_A": 0.07, "guest_Bader_charge_e": -0.54, "guest_Hirshfeld_moment_muB": 0.0, "segregation_energy_eV": -0.8}}, {"form": "in place of Mo, 1.0 Å from the plane", "such_places_per_nm2": 0.95, "r²SCAN": {"site_without_the_guest": {"neighbours": "1 N at a mean 2.23 Å, 1 Si at a mean 2.42 Å and 10 Mo at a mean 2.88 Å", "Voronoi_volume_A3": 15.1}, "guest_to_neighbours_A": {"N": [2.19], "Si": [2.3], "Mo": [2.65, 2.66, 2.73, 2.75, 2.77, 2.86, 3.05, 3.1, 3.12, 3.14]}, "guest_Voronoi_volume_A3": 15.0, "largest_move_of_the_host_A": 0.1, "guest_Bader_charge_e": -0.7, "guest_Hirshfeld_moment_muB": 0.0, "segregation_energy_eV": -0.77}}, {"form": "in place of Mo, 0.9 Å from the plane", "such_places_per_nm2": 0.95, "r²SCAN": {"site_without_the_guest": {"neighbours": "2 N at a mean 2.40 Å, 2 Si at a mean 2.63 Å and 10 Mo at a mean 2.96 Å", "Voronoi_volume_A3": 14.8}, "guest_off_that_site_A": 0.32, "guest_to_neighbours_A": {"N": [2.27], "Si": [2.47, 2.82], "Mo": [2.57, 2.63, 2.77, 2.87, 2.89, 2.91, 2.96, 3.05, 3.07, 3.1]}, "guest_Voronoi_volume_A3": 14.7, "largest_move_of_the_host_A": 0.48, "guest_Bader_charge_e": -0.62, "guest_Hirshfeld_moment_muB": 0.0, "segregation_energy_eV": -0.59}}, {"form": "in place of Mo, 0.9 Å from the plane", "such_places_per_nm2": 0.95, "r²SCAN": {"site_without_the_guest": {"neighbours": "1 N at a mean 2.40 Å, 1 Si at a mean 2.65 Å and 10 Mo at a mean 2.90 Å", "Voronoi_volume_A3": 15.8}, "guest_to_neighbours_A": {"N": [2.42], "Si": [2.46], "Mo": [2.69, 2.69, 2.73, 2.73, 2.77, 2.98, 3.09, 3.12, 3.19, 3.29]}, "guest_Voronoi_volume_A3": 15.9, "largest_move_of_the_host_A": 0.2, "guest_Bader_charge_e": -0.59, "guest_Hirshfeld_moment_muB": 0.0, "segregation_energy_eV": -0.49}}, {"form": "in place of Mo, 0.9 Å from the plane (the roomiest site)", "such_places_per_nm2": 0.95, "r²SCAN": {"site_without_the_guest": {"neighbours": "9 Mo at a mean 2.86 Å, 1 N at a mean 2.64 Å and 4 Si at a mean 3.57 Å", "Voronoi_volume_A3": 16.9}, "guest_to_neighbours_A": {"Mo": [2.55, 2.62, 2.64, 2.68, 2.79, 2.84, 3.0, 3.03, 3.07], "N": [3.04, 3.57, 3.68], "Si": [3.27, 3.9, 3.95, 4.03]}, "guest_Voronoi_volume_A3": 17.3, "largest_move_of_the_host_A": 0.21, "guest_Bader_charge_e": -0.62, "guest_Hirshfeld_moment_muB": 0.0, "segregation_energy_eV": -0.35}}, {"form": "in place of Mo, 0.8 Å from the plane (the tightest site)", "such_places_per_nm2": 0.95, "r²SCAN": {"site_without_the_guest": {"neighbours": "2 N at a mean 2.15 Å, 2 Si at a mean 2.77 Å and 9 Mo at a mean 2.90 Å", "Voronoi_volume_A3": 13.9}, "guest_to_neighbours_A": {"N": [2.13, 2.15], "Si": [2.45, 3.02], "Mo": [2.64, 2.74, 2.8, 2.83, 2.87, 2.89, 2.93, 3.2, 3.28]}, "guest_Voronoi_volume_A3": 13.9, "largest_move_of_the_host_A": 0.15, "guest_Bader_charge_e": -0.17, "guest_Hirshfeld_moment_muB": 0.0, "segregation_energy_eV": 0.1}}], "lowest_form": {"segregation_energy_eV": {"r²SCAN": -1.38, "PBEsol": -1.32, "RPBE": -1.27}, "agreement": "The methods agree on the sign. In r²SCAN, PBEsol and RPBE the interface binds the guest. They span 0.11 eV, or 8% of the largest."}, "cohesion": {"method": "The cell is parted between its two materials by 13 Å of vacuum, with a dipole correction, and relaxed. The change in the work of separation is the guest's energy on the faces less that in its lowest form at the interface (Rice and Wang's measure), so a positive one strengthens it and a negative one embrittles it. This is ideal brittle parting, with no plasticity, and it matters only as far as the guest gathers there. r²SCAN relaxed 4 of the potential's forms on the faces. The two materials stay joined at the cell's second interface.", "lab_check": "This sort missed its lab check, of the sign of a guest's effect on adhesion. With the guest in the lowest form that counted on either face, r²SCAN (in some cases r²SCAN+rVV10) had the right sign in 12 of 13 cases where it lowers a measured adhesion, and in 6 of 11 where it raises one (3 of 11 before we found values on oxides' faces unsound, and stopped counting them). With the guest kept on the wire's face those were 9 of 13 and 9 of 11. Most of the measurements are loose, and a bare face can be far more reactive than a real one.", "doubts": ["Some of these results are doubtful; see the notes after them."], "with_the_guest_on_the_face_of_the_wire": {"form": "in place of Mo, in the outermost plane of the face of Mo", "r²SCAN": {"site_without_the_guest": {"neighbours": "10 Mo at a mean 2.87 Å"}, "guest_to_neighbours_A": {"Mo": [2.59, 2.59, 2.74, 2.74, 2.75, 2.76, 3.0, 3.0, 3.13, 3.14]}, "largest_move_of_the_host_A": 0.04, "guest_Bader_charge_e": -0.82, "guest_Hirshfeld_moment_muB": 0.0, "change_in_work_function_eV": -0.02, "segregation_energy_eV": -0.63}, "PBEsol": {"guest_Hirshfeld_moment_muB": 0.0}, "RPBE": {"guest_Hirshfeld_moment_muB": 0.0}, "change_in_work_of_separation_eV_per_guest": {"r²SCAN": 0.75, "PBEsol": 0.75, "RPBE": 0.65}}, "with_the_guest_on_the_face_of_the_other_material": {"form": "added, in the outermost plane of the face of Si3N4", "r²SCAN": {"guest_to_neighbours_A": {"N": [2.04, 2.08, 2.15], "Si": [2.32, 2.76]}, "largest_move_of_the_host_A": 0.55, "guest_Bader_charge_e": 0.56, "guest_Hirshfeld_moment_muB": 0.75, "change_in_work_function_eV": -0.44}, "PBEsol": {"guest_Hirshfeld_moment_muB": 0.73}, "RPBE": {"guest_Hirshfeld_moment_muB": 0.73}}, "notes_on_the_results": {"doubts": ["So its faces are metastable, and the value of a guest that disturbs them is unsure by up to about 0.9 eV.", "The bare Si3N4 is rough and soft. "]}}, "structure": {"about": "The lowest form at the interface, relaxed in r²SCAN, in Å, from the guest outwards. The interface is normal to z.", "cell": [[0.0, 7.718, 0.0], [-13.643, 0.0, 0.0], [-1.589, -1.195, 25.086]], "atoms": "Ru 0.00 0.00 0.00; Si 0.57 0.90 2.11; Mo 0.98 1.19 -1.97; Mo -0.89 -1.48 -2.00; Mo -2.66 -0.11 0.18; Mo 2.70 -0.27 0.37; Mo -0.97 2.57 0.30; Mo 0.96 -2.62 0.37; Mo -1.77 1.16 -2.01; Mo 1.81 -1.42 -1.94; Mo 1.82 2.44 0.33; Mo -1.72 -2.57 0.30; N -2.09 -1.23 2.12; N 2.33 1.07 2.00; N 0.03 2.58 2.15; N 2.34 -1.86 1.78; N 0.10 0.18 3.61; Si -1.00 -1.18 3.49; Mo 0.01 3.71 -1.92; Mo 0.04 -0.13 -4.21; N 0.10 -2.57 3.37; Mo -3.58 2.30 0.21; Mo 3.65 1.16 -1.95; Mo -3.59 -1.40 -2.00; Si -3.82 -0.97 2.24; Si 1.86 -2.30 3.46; Mo 3.67 -2.73 0.21; Si 4.03 0.79 2.26; Mo -0.87 2.44 -4.19; Si -0.54 3.51 3.50; Mo -2.69 -0.13 -4.21; Mo -2.70 3.71 -1.99; Mo 2.74 3.74 -1.92; Mo 2.75 -0.14 -4.20; Mo -4.51 1.14 -2.00; Mo 0.94 -2.70 -4.20; Mo 4.55 -1.38 -1.98; Si 0.67 1.09 4.99; Mo -4.45 -2.69 0.06; Mo 1.85 2.46 -4.20; Mo -1.79 -2.71 -4.20; Si 3.37 3.55 2.13; Mo 4.76 2.42 0.16; Mo -5.46 -0.20 0.26; N -1.92 -1.14 5.01; Mo 5.48 -0.19 0.25; N -4.45 2.42 2.17; N -4.21 -0.08 3.67; Si -3.31 -3.95 2.23; N 2.43 1.32 4.93; N -4.46 -2.61 2.31; N 2.38 -1.48 4.94; N -0.07 2.70 4.99; N 4.68 2.44 2.45; N 4.57 -0.10 3.63; N -2.30 -4.03 3.64; N 2.67 -3.84 3.65; Mo -3.61 2.43 -4.21; Si 3.48 -0.11 4.98; Mo 3.65 -2.70 -4.20; Si -4.91 1.51 3.56; Si -3.68 -0.96 5.08; N 0.16 0.28 6.45; Si -0.90 -1.13 6.43; Mo 0.95 1.15 -6.43; Si 3.15 2.93 5.03; Mo 4.57 2.43 -4.19; Mo -0.88 -1.42 -6.45; Mo -6.24 2.50 0.27; Mo -4.52 -2.71 -4.22; Mo -1.79 1.13 -6.43; Mo -6.34 -1.41 -2.01; Mo 6.42 1.12 -1.96; Mo 1.84 -1.42 -6.43; Mo -5.43 3.69 -1.99; N 0.15 -2.55 6.39; Mo -5.43 -0.15 -4.23; Mo 6.35 -2.69 0.13; Mo 5.48 -0.14 -4.21; Mo 5.49 3.71 -2.01; Si 1.90 -2.35 6.40; N -4.41 2.34 5.03; N -4.39 -2.57 5.05; Si -6.19 -2.88 2.23; N -6.84 -1.15 2.00; Si 6.31 -0.34 3.50; Si -3.33 -3.99 5.06; Si -0.57 3.55 6.43; Mo 0.02 3.72 -6.43; Si 5.91 2.65 3.67; Mo 3.66 1.15 -6.43; Mo -3.63 -1.43 -6.45; N 4.92 2.74 5.10; N -6.66 1.29 3.50; N -4.15 -0.09 6.51; N 4.47 -0.15 6.43; Mo -2.71 3.72 -6.42; Mo 2.75 3.72 -6.43; Mo -4.53 1.12 -6.45; N -2.33 -4.00 6.49; Mo -6.35 2.42 -4.22; Si 0.68 1.11 7.90; Mo 4.56 -1.43 -6.45; N 2.66 -3.94 6.47; Mo 6.38 -2.72 -4.22; N -1.88 -1.09 7.89; Si -4.91 1.51 6.47; N -0.08 2.70 7.88; N 2.43 -1.53 7.86; N 2.44 1.31 7.89; Si -6.15 -2.76 5.08; N -6.75 -3.63 3.68; N -6.88 -1.16 4.99; Si 3.49 -0.11 7.87; Mo 0.02 -0.11 -8.66; Si -3.65 -0.92 7.95; Si 6.24 -0.29 6.42; Mo -0.87 2.42 -8.62; Si 3.15 2.92 7.93; Mo 2.75 -0.10 -8.68; Mo 0.91 -2.71 -8.66; Mo 6.38 1.12 -6.45; Mo -2.69 -0.15 -8.74; Mo -6.34 -1.44 -6.44; Mo 1.84 2.47 -8.66; Mo -1.78 -2.65 -8.62; Mo -5.44 3.71 -6.44; Si 5.92 2.74 6.52; Mo 5.48 3.71 -6.45; N -4.39 2.35 7.91; N 0.20 0.26 9.35; N -6.68 1.32 6.45; Si -0.89 -1.13 9.32; N -4.37 -2.53 7.98; Si -3.32 -3.96 7.95; Mo -3.59 2.38 -8.60; N 0.16 -2.55 9.33; N 4.92 2.79 7.94; Si 1.92 -2.36 9.30; Mo 3.65 -2.73 -8.67; N -6.66 -3.57 6.53; Mo -4.53 -2.72 -8.66; Mo 4.55 2.43 -8.74; Mo 5.46 -0.15 -8.64; Si -0.56 -4.17 9.32; N -4.14 -0.07 9.39; Mo -5.43 -0.19 -8.76; N 4.49 -0.11 9.30; Si -6.13 -2.71 7.95; N -2.32 -3.96 9.38; N -6.89 -1.12 7.87; N 2.64 -3.97 9.39; Si -4.89 1.54 9.36; Si 0.71 1.06 10.84; N -1.92 -1.09 10.75; Mo 1.76 -1.38 -10.74; Mo 0.92 1.35 -10.88; N -0.04 2.65 10.72; Mo -0.96 -1.46 -10.97; N 2.50 -1.52 10.72; Mo 6.38 -2.75 -8.70; Mo -1.71 1.10 -10.98; N 2.46 1.30 10.87; Si 3.53 -0.09 10.77; Si 5.93 2.80 9.37; Mo -0.03 3.78 -10.86; Si -3.68 -0.90 10.87; Mo 7.29 2.36 -8.66; Mo -2.71 3.71 -10.61; Mo 3.57 1.10 -10.95; N -6.67 1.38 9.37; Si 3.13 2.92 10.88; Mo -3.70 -1.67 -11.05; Mo 4.62 -1.49 -10.80; N -4.34 2.41 10.76; Mo -4.43 1.14 -10.94; Si -7.39 -0.23 9.28; Mo 2.75 3.81 -10.94; Si -3.27 -3.93 10.89; N -6.64 -3.52 9.40; N -4.36 -2.53 10.99; N 4.90 2.85 10.78; N 0.27 0.12 12.23; Si -0.90 -1.21 12.15; N 0.20 -2.58 12.09; Mo -5.51 3.50 -10.67; Si 1.94 -2.30 12.17; Mo 6.23 1.02 -10.95; N -6.81 -1.05 10.69; Si -6.13 -2.64 10.85; Mo 5.47 3.78 -10.92; Si -0.46 -4.22 12.16; N 4.61 -0.03 12.08; N -4.28 -0.01 12.24; N -2.19 -3.93 12.28; Mo 7.32 -1.43 -10.92; Si -4.82 1.66 12.24; N 2.61 -4.03 12.40; Si 5.87 2.94 12.20; N -6.62 1.48 12.25; Si -7.33 -0.18 12.08; N -6.77 -3.34 12.29"}, "run_times": ["relaxations with the learned potential PET-MAD, which propose the guest's sites, 3 runs (128 to 202 atoms): 114 to 341 s each on 16 vCPUs (AMD EPYC, Intel Xeon).", "r²SCAN relaxation, 15 runs (128 to 202 atoms): 151 to 1,423 s each on 8 vCPUs (AMD EPYC, Intel Xeon).", "r²SCAN single point, with a search for lower electronic states, in the DFT code, 2 runs (128 to 202 atoms): 35 to 65 s each on one H200.", "r²SCAN single point, with a search for lower electronic states, in the DFT code (128 atoms): 690 s on 16 vCPUs (AMD EPYC).", "PBEsol stresses of the perfect crystal, for its lattice, in the DFT code (1 atoms): 5 s on 16 vCPUs (AMD EPYC).", "PBEsol single point, with a search for lower electronic states, in the DFT code, 2 runs (128 atoms): 269 to 272 s each on 16 vCPUs (AMD EPYC).", "RPBE stresses of the perfect crystal, for its lattice, in the DFT code (1 atoms): 4 s on 16 vCPUs (AMD EPYC).", "RPBE single point, with a search for lower electronic states, in the DFT code, 2 runs (128 atoms): 164 to 766 s each on 16 vCPUs (AMD EPYC, Intel Xeon).", "r²SCAN single point, with a search for lower electronic states, in the DFT code, 12 runs (202 to 203 atoms): 47 to 104 s each on one H100.", "PBEsol single point, with a search for lower electronic states, in the DFT code, 5 runs (202 to 203 atoms): 24 to 67 s each on one H100.", "RPBE single point, with a search for lower electronic states, in the DFT code, 3 runs (202 to 203 atoms): 26 to 60 s each on one H100.", "RPBE single point, with a search for lower electronic states, in the DFT code, 2 runs (202 atoms): 27 to 33 s each on one H200.", "r²SCAN relaxation (202 atoms): 18 s on one H200.", "r²SCAN relaxation, 8 runs (202 to 203 atoms): 17 to 36 s each on one H100."]}